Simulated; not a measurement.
{"formula": "BaB2Se4", "space_group": "Cc", "property": "doping limits", "method": {"name": "r²SCAN+rVV10 supercells of the charged native defects, at one k-point, corrected for their size, and set against HSE06's band edges", "program": "VASP 6.6.1, with our DFT code for the band edges and the permittivity, and pydefect 0.10.1 for the correction", "known_error": "Where two crystals' limits differed by 0.75 eV or more, the one with the lower value had reached the higher measured carrier density in 26 of 26 p-type pairs, mostly against three oxides, and 36 of 47 n-type ones, and in wide gaps the limits can be too hopeful by 0.7 eV or more."}, "notes": ["A limit is the Fermi level at which the first of these native defects costs nothing, and says nothing of whether a dopant dissolves or is shallow.", "The remaining notes are on the crystal's structure and ground state.", "The gap in r²SCAN+rVV10 is typically 20 to 30% too narrow, by our tests."], "caution": "Some of these results are doubtful; see the notes after them.", "values": {"host_band_gap_eV": 2.92, "p_type_limit_above_valence_band_eV": null, "n_type_limit_below_conduction_band_eV": 1.11, "growth_for_these_limits": "the best for each doping"}, "structure": {"cell": {"a": 6.927, "b": 16.517, "c": 6.38, "beta": 112.34}, "sites": [["Ba", "4a", 0, 0.1556, 0], ["B", "4a", 0.0821, 0.4798, 0.9101], ["B", "4a", 0.3109, 0.1352, 0.588], ["Se", "4a", 0.105, 0.2191, 0.5301], ["Se", "4a", 0.2712, 0.4854, 0.7311], ["Se", "4a", 0.3088, 0.0475, 0.7906], ["Se", "4a", 0.4904, 0.1399, 0.4133]], "relaxed_in": "r²SCAN+rVV10", "starting_structure": "a guess, made by putting other elements into another crystal's structure, and relaxing or resizing it with learned potentials"}, "ground_state": {"method": "r²SCAN+rVV10", "program": "our DFT code", "energy_above_hull_meV_per_atom": 0, "magnetic_order": "none"}, "notes_on_the_results": {"notes": ["The limits are from vacancies of Ba, B and Se; interstitial Ba, B and Se; the antisites Se on Ba, Se on B, Ba on Se and B on Se. Of the sites of Se, only three were calculated. Net charges are in brackets, with any spin. With its electrons paired, each is taken at its usual charges, or, if it has none, at growing charges of both signs, up to one that is too great for it, and beyond 4 only as far as its ions' full charges lead. Unpaired electrons are tried where one of those states has a level for them. A listed state needn't be the defect's stable one anywhere in the gap, and at a high charge may include carriers that the host traps beside it. The supercell has 56 atoms, and its images lie 11.7 Å apart. There, at one mean-value k-point, away from Γ, VASP relaxed 103 defect structures with PBEsol, and then, with r²SCAN+rVV10, each defect's best at each charge that it held. A relaxation stops, often at its first step in the second functional, once it is predicted to gain under 4 meV more in the first or 8 meV in the second, and that gain is counted. One that runs out of steps may have up to 50 meV left. The size correction (after Kumagai and Oba) uses a static permittivity of 9.0 to 10.7 by axis.", "Aligned by the mean electrostatic potential, HSE06's valence-band top lies 0.29 eV below r²SCAN+rVV10's, and its conduction-band bottom 0.24 eV above r²SCAN+rVV10's, whose gap is 2.39 eV with the supercell's settings. The chemical potentials are bounded by the crystal's competing phases, calculated in our DFT code with r²SCAN+rVV10 at 0 K. Any lower form of its own formula is ignored.", "p-type limit: not settled, since the whole cell rearranged around interstitial B (3+), Se on Ba (4+), Se on Ba (3+) and one form of Ba on Se (4+), which might pin first. The structures that did settle put it at −0.32 eV or more, counted from the valence-band top into the gap. Only with the Fermi level at that value would the Se vacancy (2+) and Se on B (3+) cost nothing. This is with chemical potentials, counted from the elements at 0 K, of −4.87 eV for Ba, −0.35 eV for B and −0.13 eV for Se, in equilibrium with solid BSe from our own calculations. The limit depends on how stable solid BSe really is, for which only a predicted structure was used.", "In that growth, with the Fermi level at the valence-band top, the formation energies, in the order in which the donors would pin it, are 0.65 eV for the Se vacancy (2+), 0.97 eV for Se on B (3+), 1.00 eV for Se on B (2+, spin 1/2), 0.59 eV for Se on B (+), 2.60 eV for Ba on Se (4+), 1.45 eV for interstitial Ba (2+), 2.18 eV for B on Se (3+), 2.84 eV for Ba on Se (3+, spin 1/2), 1.92 eV for Se on Ba (2+), 2.42 eV for B on Se (2+, spin 1/2), 1.26 eV for Se on Ba (+, spin 1/2), 3.73 eV for Ba on Se (2+, spin 1), 1.92 eV for B on Se (+), 2.04 eV for the Se vacancy (+, spin 1/2), 3.70 eV for interstitial Ba (+, spin 1/2) and 5.44 eV for Ba on Se (+, spin 1/2). Where a defect costs more at a greater charge, by these energies it never takes that charge with the Fermi level in the gap. For a lower form of Ba on Se (2+, spin 1) there is only a rough estimate from PBEsol, by which it would pin the Fermi level later. Around the Se vacancy (2+), its nearest B (at first 1.92 Å away) moves about 0.5 Å outwards.", "n-type limit: 1.11 eV, counted from the conduction-band bottom into the gap. With the Fermi level there, the Ba vacancy (2−) costs nothing. This is in the growth that favours n-type doping most, with chemical potentials, counted from the elements at 0 K, of −4.78 eV for Ba, −0.31 eV for B and −0.17 eV for Se, in equilibrium with solid BSe from our own calculations and solid Ba₇B₄Se₁₃ from the Materials Project. The limit depends on how stable solid BSe really is, for which only a predicted structure was used.", "In that growth, with the Fermi level at the conduction-band bottom, the formation energies, in the order in which the acceptors would pin it, are −2.22 eV for the Ba vacancy (2−), −1.51 eV for the B vacancy (2−, spin 1/2), −2.18 eV for the B vacancy (3−), −1.44 eV for Se on Ba (2−), −1.70 eV for Se on Ba (3−, spin 1/2), −0.38 eV for interstitial Se (2−), 0.11 eV for Se on Ba (4−), 0.13 eV for the Ba vacancy (−, spin 1/2), 0.14 eV for Se on Ba (−, spin 1/2), 0.16 eV for interstitial Se (−, spin 1/2), 2.74 eV for B on Se (3−), 2.36 eV for B on Se (2−, spin 1/2), 2.46 eV for B on Se (−), 7.35 eV for Ba on Se (2−) and 7.24 eV for Ba on Se (−, spin 1/2). Where a defect costs more at a greater charge, by these energies it never takes that charge with the Fermi level in the gap. Around the Ba vacancy (2−), its 10 nearest Se (at first 3.35 to 4.06 Å away) move by up to 0.2 Å outwards and 0.2 Å inwards, and its 4 nearest B (at first 3.56 to 4.00 Å away) move by under 0.05 Å on average.", "HSE06 often falls short in a gap this wide. DD-RSH-CAM, a hybrid whose exact exchange follows the crystal's screening in r²SCAN, puts the band edges 3.4 eV apart, by our DFT code and without spin–orbit coupling. With its edges in place of HSE06's, the same defects would give an n-type limit of 1.39 eV. In our tests on four oxides and nitrides, published n-type limits lay within about 0.2 eV of DD-RSH-CAM's, and three p-type ones between the two hybrids'.", "B on Se (5+) and B on Se (4+) are left out, since each doesn't hold that charge here, and takes electrons from the valence band or from distant atoms. The Se vacancy (2−), the Se vacancy (−), Ba on Se (4−) and Ba on Se (3−) are left out, since each doesn't hold that charge here, and gives electrons to the conduction band or to distant atoms. Whether a defect holds a charge was tested only in PBEsol or r²SCAN, so a state that is left out might be held with the Fermi level between r²SCAN's band edge and HSE06's. A hole or an electron in a wide orbital that is made of a band's own states is taken to move with that band's edge from r²SCAN to HSE06. The formation energies above include that change, which is 0.24 eV for interstitial Ba (+, spin 1/2), 0.59 eV for Se on Ba (2+), 0.29 eV for Se on B (2+, spin 1/2) and 0.29 eV for the Ba vacancy (−, spin 1/2)."]}, "run_times": {"this_property": ["Our DFT code, r²SCAN single point, 2 runs (14 atoms): 16 s (32 k-points) and 33 s (120 k-points) on 4 vCPUs (AMD EPYC).", "Our DFT code, r²SCAN single point with band energies (14 atoms, 32 k-points, bands at 80 k-points): 21 s on 16 vCPUs (AMD EPYC).", "Our DFT code, r²SCAN single point with band energies, 2 runs (14 atoms, 32 k-points): 22 s (bands at 15 k-points) and 26 s (bands at 25 k-points) on 4 vCPUs (AMD EPYC).", "Our DFT code, HSE06 single point with band energies (14 atoms, 32 k-points, bands at 3 k-points): 2.9 min on 16 vCPUs (AMD EPYC).", "Our DFT code, r²SCAN single point with band energies (14 atoms, 60 k-points, bands at 4 k-points): 22 s on 4 vCPUs (AMD EPYC).", "Our DFT code, r²SCAN DFPT Γ-point phonons, permittivity and Born charges with their ground state (14 atoms, 48 k-points, further k-points of its own for the field's response): 75 s on 16 vCPUs (AMD EPYC).", "pydefect, finite-size charge corrections, 137 runs: 2 to 3 s each on 4 vCPUs, summing to 4.9 min.", "Our DFT code, r²SCAN DFPT permittivity and Born charges with their ground state (14 atoms, 48 k-points, further k-points of its own for the field's response): 35 s on 16 vCPUs (AMD EPYC).", "Our DFT code, RPA@r²SCAN dielectric matrix at one q-point with its ground state (14 atoms, 3 k-points, 1,408 empty bands, 150 eV screening cutoff): 54 s on 16 vCPUs (AMD EPYC).", "Our DFT code, DD-RSH-CAM single point (14 atoms, 32 k-points): 2.8 min on 16 vCPUs (AMD EPYC).", "Our DFT code, DD-RSH-CAM's screened stand-in single point with band energies (14 atoms, 32 k-points, bands at 3 k-points): 3.5 min on 16 vCPUs (AMD EPYC).", "Its runs, timed or not, include those on the perfect crystal, and any on an element, but not those behind its hull of competing phases."]}}